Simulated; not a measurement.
{"formula": "Tl2PbCeS4", "space_group": "P2/m", "property": "orbital make-up of the electronic states", "method": {"name": "r²SCAN+rVV10, with Löwdin's projections of the states", "program": "our DFT code", "known_error": "In our tests on 61 crystals, our DFT code and VASP agreed within 0.05 eV on a centre and 1 point on a share nine times in ten, but another choice of orbitals often changes a share by 10 to 60% of itself, and typically moves a centre by 0.1 eV, or by 0.3 for an early metal's d and 0.7 for a metal's p."}, "notes": ["Our DFT code projects the states on free atoms' orbitals, made orthogonal by Löwdin's method, and our own script averages over energy, so counts and shares are approximate.", "A shell's centre is the mean energy of the middle 80% of its filled states, over all its element's atoms, and its marks are the means around their 10% and 90% points. Its count includes its share of the bonds, so a formally empty shell has one too.", "Energies are from the valence-band top, and states are counted down to −12 eV, or −17 for Tl 6s, Tl 6p, Pb 6s, Pb 6p, Ce 5d and S 3p. A shell may have gaps between its marks, so its centre is a mean and needn't be a level. Weight in a distant band can pull a mark far out, and the centre too.", "The shares of the highest filled and the lowest empty state are means over any states that are degenerate with them. Those within 0.3 eV can differ, since a flatter band nearby can outweigh that state.", "The rest of the states lies in shells that aren't named, such as most elements' outer s, or in no orbital, as between the atoms. Most metals' empty p shells aren't projected on, so their neighbours' counts and shares take in part of that weight.", "The d shell of Ce is wide enough to take in part of the neighbours' states, so its weight in the filled states can be too high.", "These states are calculated without spin–orbit coupling, which would split Ce 4f, Pb 6p and Tl 6p, and could mix or swap the make-up of the band edges.", "The remaining notes are on the crystal's structure and ground state.", "r²SCAN leaves the 4f electron of trivalent Ce at the Fermi level, which can make an insulator a metal. A partly filled 4f shell has several states in r²SCAN, and a calculation can end in one that is up to 0.1 eV per atom above the lowest.", "The ground state's two gaps alone don't show whether spin–orbit coupling has inverted the bands.", "Without spin–orbit coupling, the gap in r²SCAN+rVV10 of a compound of Pb, Bi or Po can be far wider than the real one, as it is in PbTe and Bi₂Te₃.", "With spin–orbit coupling a gap in r²SCAN+rVV10 is usually too narrow, unless the bands are inverted, so it needn't be nearer the real one than the gap without."], "caution": "The crystal's structure or ground state is in some doubt; see the notes after the results.", "structure": {"cell": {"a": 7.221, "b": 4.153, "c": 7.664, "beta": 107.93}, "sites": [["Tl", "1a", 0, 0, 0], ["Tl", "1e", 0.5, 0.5, 0], ["Pb", "1f", 0, 0.5, 0.5], ["Ce", "1g", 0.5, 0, 0.5], ["S", "2m", 0.2622, 0, 0.7103], ["S", "2n", 0.2823, 0.5, 0.2946]], "relaxed_in": "r²SCAN+rVV10", "starting_structure": "a calculated one from the Alexandria database"}, "values": {"filled_shells": {"Tl 6s": {"electrons_per_atom": 1.9, "centre_eV": -4.54, "lower_mark_eV": -5.9, "upper_mark_eV": -1.0}, "Tl 6p": {"electrons_per_atom": 0.9, "centre_eV": null, "lower_mark_eV": null, "upper_mark_eV": -1.7}, "Pb 6s": {"electrons_per_atom": 1.9, "centre_eV": -6.79, "lower_mark_eV": -9.5, "upper_mark_eV": -0.9}, "Pb 6p": {"electrons_per_atom": 1.5, "centre_eV": null, "lower_mark_eV": null, "upper_mark_eV": -1.9}, "Ce 5d": {"electrons_per_atom": 2.1, "centre_eV": null, "lower_mark_eV": null, "upper_mark_eV": -1.2}, "Ce 4f": {"electrons_per_atom": 1.0, "centre_eV": -1.46, "lower_mark_eV": -2.6, "upper_mark_eV": -0.6}, "S 3p": {"electrons_per_atom": 4.5, "centre_eV": -2.4, "lower_mark_eV": -4.4, "upper_mark_eV": -1.1}}, "shares_within_0.3_eV_of_the_valence_band_top_percent": {"S 3p": 48, "Tl 6s": 16, "Ce 4f": 13, "Pb 6s": 10, "Ce 5d": 7, "Pb 6p": 1, "Tl 6p": 1, "the rest": 2}, "shares_within_0.3_eV_of_the_conduction_band_bottom_percent": {"Ce 4f": 97, "S 3p": 1, "Tl 6p": 1, "Ce 5d": 1}, "shares_of_the_highest_filled_state_percent": {"S 3p": 44, "Tl 6s": 21, "Ce 5d": 19, "Pb 6s": 14, "the rest": 1}, "shares_of_the_lowest_empty_state_percent": {"Ce 4f": 98, "Tl 6p": 2}}, "ground_state": {"method": "r²SCAN+rVV10", "program": "our DFT code", "energy_above_hull_meV_per_atom": 20, "magnetic_order": "none"}, "notes_on_the_results": {"notes": ["Part of Tl 6p lies far down, among the s bands, which pull its lower mark down to −12.3 eV, and can pull its centre too, which comes out at −4.58 eV, so neither is given as a value.", "Part of Pb 6p lies far down, among the s bands, which pull its lower mark down to −12.2 eV, and can pull its centre too, which comes out at −4.19 eV, so neither is given as a value.", "Part of Ce 5d lies far down, among the s bands, which pull its lower mark down to −12.4 eV, and can pull its centre too, which comes out at −4.07 eV, so neither is given as a value.", "The remaining notes are on the crystal's structure and ground state.", "Its Ce comes out tetravalent, with no moment, which is doubtful in a compound without N, O, F or Cl: in our tests Ce was trivalent in all 30 such compounds that had a gap and a measured structure, though most of their formulas ask for that. So the real crystal, if it exists, may have moments on Ce, and then a narrower gap or none, whatever the method's usual error."]}, "run_times": {"this_property": ["Our DFT code, r²SCAN+rVV10 single point with density of states (8 atoms, 140 k-points, 896-point k-mesh for the density of states): 38 s on 16 vCPUs (Intel Xeon)."]}}